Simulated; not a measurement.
{"formula": "MgZnTeSe", "space_group": "R3m", "property": "effective masses", "method": {"name": "r²SCAN+rVV10 without spin–orbit coupling or phonons, as the bare bands' conductivity masses, averaged over each edge's carriers at 300 K", "program": "The DFT code and BoltzTraP2 26.3.1", "known_error": "In our tests against HSE06 with spin–orbit coupling, r²SCAN's mean masses were 8% off for the electrons of 12 semiconductors and 13% off for the holes of nine, which were mostly too light."}, "notes": ["A carrier's mass is the harmonic mean over directions.", "The distance to the next band is the least at one k-point, among the states within 0.1 eV of the edge.", "Spin–orbit coupling on its heavy atoms can change the masses markedly.", "Spin–orbit coupling splits a degenerate valence top, and can make the holes' density-of-states mass lighter.", "The remaining notes are on the crystal's structure and ground state.", "The gap in r²SCAN+rVV10 is typically 20 to 30% too narrow, by our tests.", "With spin–orbit coupling a gap in r²SCAN+rVV10 is usually too narrow, so it needn't be nearer the real one than the gap without."], "structure": {"cell": {"a": 4.262, "c": 20.82}, "sites": [["Mg", "3a", 0, 0, 0], ["Zn", "3a", 0, 0, 0.4881], ["Te", "3a", 0, 0, 0.8654], ["Se", "3a", 0, 0, 0.3701]], "relaxed_in": "r²SCAN+rVV10", "starting_structure": "a calculated one, made by putting other elements into a structure from the Materials Project or the Crystallography Open Database and relaxing it with the learned potential PET-OMat"}, "values": {"electron_mass_mₑ": 0.17, "electron_masses_by_direction_mₑ": {"in the ab plane": 0.16, "along c": 0.17}, "electron_density_of_states_mass_mₑ": 0.16, "effective_density_of_conduction_states_at_300_K_per_cm3": 1.6e+18, "conduction_bottom_at": "Γ", "distance_to_the_next_conduction_band_eV": 0.68, "hole_mass_mₑ": 0.58, "hole_masses_by_direction_mₑ": {"in the ab plane": 0.4, "along c": 5.4}, "hole_density_of_states_mass_mₑ": 1.6, "effective_density_of_valence_states_at_300_K_per_cm3": 4.9e+19, "valence_top_at": "Γ", "distance_to_the_next_valence_band_eV": 0.0}, "ground_state": {"method": "r²SCAN+rVV10", "program": "dft", "energy_above_hull_meV_per_atom": 38, "magnetic_order": "none"}, "notes_on_the_results": {"notes": ["Two bands meet at the valence top."]}, "run_times": {"this_property": ["r²SCAN+rVV10 single point with band energies, 6 runs (4 atoms, 108 k-points): from 7 s (bands at 58 k-points) to 17 s (bands at 320 k-points) on 4 vCPUs (AMD EPYC), summing to 79 s.", "BoltzTraP2, band interpolation and Boltzmann transport (4 atoms, 4 bands, 643 irreducible k-points): 33 s on 4 vCPUs (AMD EPYC).", "Together these used 7.5 vCPU-minutes."]}}